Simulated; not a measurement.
{"formula": "LiHf2VF11", "space_group": "C2/m", "property": "effective masses", "method": {"name": "r²SCAN+U without spin–orbit coupling or phonons, as the bare bands' conductivity masses, averaged over each edge's carriers at 300 K", "program": "The DFT code and BoltzTraP2 26.3.1"}, "notes": ["A carrier's mass is the harmonic mean over directions.", "The distance to the next band is the least at one k-point, among the states within 0.1 eV of the edge.", "The moments are held in their order, which a real crystal may have lost at 300 K. Another order, even of nearly the same energy, can halve or double a heavy mass.", "Values are capped at 50 mₑ. A heavier mass is only rough, and the interpolation's noise can make it far too light.", "These masses can depend strongly on the U, and with the same U two codes differed by a quarter in one of our tests. Real carriers in such a crystal may hop as small polarons, which are left out.", "The remaining notes are on the crystal's structure and ground state.", "In our tests on five chlorides and bromides, the gap in r²SCAN with a U was up to 1.5 eV too narrow. We have tested no fluoride, whose gap may be several eV too narrow.", "r²SCAN+U can choose the wrong magnetic order, or give one to a crystal that really has none."], "caution": "Some of these results are doubtful; see the notes after them.", "values": {"electron_mass_mₑ": 7.2, "electron_masses_by_direction_mₑ": {"along c": 2.4, "normal to the bc plane": "over 50", "along b": "over 50"}, "electron_density_of_states_mass_mₑ": 18, "effective_density_of_conduction_states_at_300_K_per_cm3": 1.9e+21, "distance_to_the_next_conduction_band_of_its_spin_eV": 0.01, "hole_mass_mₑ": "over 50", "hole_masses_by_direction_mₑ": {"along b": 39, "at 4° from a": "over 50", "at 4° from the normal to the ab plane": "over 50"}, "hole_density_of_states_mass_mₑ": 27, "effective_density_of_valence_states_at_300_K_per_cm3": 3.6e+21, "distance_to_the_next_valence_band_of_its_spin_eV": 0.0}, "structure": {"cell": {"a": 8.874, "b": 6.64, "c": 7.778, "beta": 116.84}, "sites": [["Li", "2a", 0, 0, 0], ["Hf", "4i", 0.4886, 0, 0.2256], ["V", "2c", 0, 0, 0.5], ["F", "2d", 0, 0.5, 0.5], ["F", "4g", 0, 0.3255, 0], ["F", "4i", 0.2396, 0, 0.0985], ["F", "4i", 0.2594, 0, 0.6438], ["F", "8j", -0.0038, 0.2052, 0.2972]], "relaxed_in": "r²SCAN+U (U = 1 eV on V)", "starting_structure": "a guess, made by putting other elements into another crystal's structure, and relaxing or resizing it with learned potentials"}, "ground_state": {"method": "r²SCAN+U", "program": "dft", "energy_above_hull_meV_per_atom": 1, "magnetic_order": "antiferromagnetic"}, "notes_on_the_results": {"notes": ["Electrons: 2.44 mₑ along c, 200 normal to the bc plane and 560 along b, with a harmonic mean of 7.19. Their density-of-states mass, with all bands and valleys, is 18.2 mₑ. At the edge's own wavevector, the next band of its spin lies 0.17 eV higher. Among the states within 0.1 eV of the edge, that vertical distance falls to about 0.01 eV.", "Holes: 39.0 mₑ along b, 500 at 4° from a and 1500 at 4° from the normal to the ab plane, with a harmonic mean of 110. Their density-of-states mass, with all bands and valleys, is 27.2 mₑ. At the edge's own wavevector, the next band of its spin lies 0.05 eV lower. Among the states within 0.1 eV of the edge, that vertical distance falls to zero.", "The magnetic cell is twice as large as the crystal's primitive cell. That folds the bands, so the next band can be the same one, brought from another wavevector.", "A check of the slopes at some points suggests that the interpolation makes the electrons about 8% too heavy."], "on_the_method": {"known_error": "We have no test on magnets or on bands as narrow as its electrons' and holes', whose masses depend strongly on the functional and the U, and whose real carriers often hop as small polarons."}}, "run_times": {"this_property": ["r²SCAN+U single point with band energies, 6 runs (30 atoms, 120 k-points, spin-polarised): from 29 s (bands at 2 k-points) to 3.1 min (bands at 320 k-points) on 16 vCPUs (Intel Xeon), summing to 11 min.", "BoltzTraP2, band interpolation and Boltzmann transport (30 atoms, 16 bands, 570 irreducible k-points): 10 s on 4 vCPUs (AMD EPYC).", "Together these used 2.9 vCPU-hours."]}}